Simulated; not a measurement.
{"formula": "Zr2TaRh3", "space_group": "Immm", "property": "optical response and colour of a metal", "method": {"name": "r²SCAN", "program": "dft", "known_error": "In our tests on 21 metals, its reflectance near 633 nm missed the measured one by 4 percentage points in the median, but by 19 to 28 in copper, TiN and AuAl₂, and in an earlier test by 38 in VN."}, "notes": ["The spectrum is that of independent particles, without local fields or spin–orbit coupling. The free electrons' damping isn't calculated, but taken as 0.1 eV. The transitions between bands are smeared by 0.1 eV, and their lifetimes, which would smooth peaks and dips, are left out.", "A reflectance is a flat surface's at normal incidence, and the colour is that of its mirror reflection in daylight. They and ε are means over polarisations. The film is free-standing and has that mean ε, and the sunlight is AM1.5G. The sphere is far smaller than the wavelength, and a value for a range is a mean over photon energy. The dip is the lowest clear local minimum from 390 to 750 nm, and its place is only rough.", "The lowest plasmon is taken as the first energy at which ε₁ rises through zero with an ε₂ under 2, or under 5 if that zero is sharp. The strongest peak of energy loss can lie far higher. Over 8 eV ε₁ often grazes zero, so the plasmon can be many eV wide, and another zero could have counted. Its energy hasn't been tested against measurement."], "structure": {"cell": {"a": 3.296, "b": 4.295, "c": 14.898}, "sites": [["Zr", "4i", 0, 0, 0.3243], ["Ta", "2b", 0, 0.5, 0.5], ["Rh", "2d", 0.5, 0, 0.5], ["Rh", "4i", 0, 0, 0.1379]], "relaxed_in": "r²SCAN", "starting_structure": "a calculated one from the Alexandria database"}, "values": {"unscreened_plasma_energy_of_free_electrons_eV": 3.61, "least_unscreened_plasma_energy_over_polarisations_eV": 2.23, "polarisation_of_plasmon_and_onset": "along a", "lowest_plasmon_eV": 13.02, "interband_onset_eV": null, "reflectance_percent": {"450 nm": 49, "550 nm": 51, "633 nm": 52, "650 nm": 51}, "permittivity_at_633_nm": {"ε1": 9.1, "ε2": 23}, "dip_in_reflectance": {"wavelength_nm": 410, "reflectance_percent": 47}, "interband_ε2": {"0.5 eV": 46, "0.75 eV": 36, "1 eV": 30, "1.25 eV": 25, "1.5 eV": 25, "2 eV": 23, "3 eV": 17, "5 eV": 15}, "colour_CIELAB": {"L*": 77, "a*": 0, "b*": 2, "C*": 2}, "sunlight_absorbed_by_an_opaque_piece_percent": 46, "daylight_through_a_10_nm_film_percent": 20, "width_of_hyperbolic_range_eV": 0.0, "absorption_of_a_small_sphere_in_water_um2_per_um3": {"400 to 700 nm": 11, "700 to 1350 nm": 4.6}, "mean_interband_ε2_from_800_to_2500_nm": 31}, "ground_state": {"method": "r²SCAN", "program": "dft", "energy_above_hull_meV_per_atom": 12, "magnetic_order": "none"}, "notes_on_the_results": {"notes": ["The free electrons' plasma energy is 3.61 eV (4.6 along a, 3.5 along b and 2.2 along c). The plasmon is given for light polarised along a, where the crystal conducts best. That polarisation's ε₁ first rises through zero at 1.68 eV, but with an ε₂ of 19 that is too damped to count as a plasmon. The lowest zero that is sharp, or has little loss, is the plasmon at 13.02 eV.", "For light polarised along a, the ε₂ of the transitions between bands is already over 1 at 0.3 eV, the lowest energy that is looked at, so no onset is given. A clear window, in which it stays under 1 just above the plasmon, is looked for only where the plasmon lies under 5 eV.", "At 633 nm, depending on the polarisation, it reflects 47% along a, 53% along b and 54% along c, a contrast of 7 points.", "The absorption of a small sphere of it in water has no strong, clear peak between 0.5 and 5 eV, but rises to 37 μm² per μm³ by 5 eV. The sphere's plasmon needs ε₁ near −3.5 and a small ε₂.", "From 0.33 eV to 1.68 eV, ε₁ is negative for one polarisation and positive for another, and that is the widest of several such stretches. But to count as hyperbolic it has to be larger in size than ε₂ in both, and no such range is 0.05 eV wide. Within that stretch it comes nearest at 0.80 eV, where ε is −22 + 42i along a, 4.4 + 33i along b and 18 + 34i along c."]}, "run_times": {"this_property": ["r²SCAN single point with independent-particle optics (6 atoms, 560 k-points, 140-point k-mesh for the optics, 108 bands, k·p interpolation between the k-points): 70 s on 4 vCPUs (AMD EPYC)."]}}